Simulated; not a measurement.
{"formula": "RuPdAl2", "space_group": "P4/mmm", "property": "Bader charges", "method": {"name": "r²SCAN, with Bader's analysis of the density", "program": "our DFT code", "known_error": "In our tests on over 100 crystals, our DFT code's and VASP's mean charges of an element differed by 0.01 e in the median, and by about 0.3 e at most, in perchlorates, where our DFT code's match a calculation with all the electrons."}, "notes": ["A Bader charge is not an oxidation state: in a salt it's usually smaller, and in an alloy it also counts how the atoms share the space.", "Our own script averages the atoms' charges, and gives any maximum of the density on a bond between two like atoms of a non-metal or metalloid to those atoms.", "Electrons between the atoms, as in an electride, count as an atom's unless the density has a maximum there."], "structure": {"cell": {"a": 3.036, "c": 5.927}, "sites": [["Ru", "1a", 0, 0, 0], ["Pd", "1b", 0, 0, 0.5], ["Al", "2h", 0.5, 0.5, 0.2329]], "relaxed_in": "r²SCAN", "starting_structure": "a calculated one from the Alexandria database"}, "values": {"mean_charges_e": {"Ru": -2.47, "Pd": -1.53, "Al": 2.0}, "mean_basin_volumes_Å3": {"Ru": 22.8, "Pd": 20.8, "Al": 5.5}}, "ground_state": {"method": "r²SCAN", "program": "our DFT code", "energy_above_hull_meV_per_atom": 0, "magnetic_order": "none"}, "run_times": {"this_property": ["Our DFT code, r²SCAN single point with Bader charges (4 atoms, 3,872 k-points): 15 s on 4 vCPUs (AMD EPYC)."]}}